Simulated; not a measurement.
{"formula": "Y6IrBi2", "space_group": "P-62m", "property": "orbital make-up of the electronic states", "method": {"name": "r²SCAN+rVV10, with Löwdin's projections of the states", "program": "our DFT code", "known_error": "In our tests on 61 crystals, our DFT code and VASP agreed within 0.05 eV on a centre and 1 point on a share nine times in ten, but another choice of orbitals often changes a share by 10 to 60% of itself, and typically moves a centre by 0.1 eV, or by 0.3 for an early metal's d and 0.7 for a metal's p."}, "notes": ["Our DFT code projects the states on free atoms' orbitals, made orthogonal by Löwdin's method, and our own script averages over energy, so counts and shares are approximate.", "A shell's centre is the mean energy of the middle 80% of its filled states, over all its element's atoms, and its marks are the means around their 10% and 90% points. Its count includes its share of the bonds, so a formally empty shell has one too.", "Energies are from the Fermi level, and states are counted down to −12 eV, or −17 for Y 4d, Bi 6s and Bi 6p. A shell may have gaps between its marks, so its centre is a mean and needn't be a level. Weight in a distant band can pull a mark far out, and the centre too.", "Densities of states are of both spins, and are converged to about 5%, except beside narrow peaks and in dips. Those at the Fermi level are averaged over about 0.1 eV, so beside a steep edge they take in its tail.", "The rest of the states lies in shells that aren't named, such as most elements' outer s, or in no orbital, as between the atoms. Most metals' empty p shells aren't projected on, so their neighbours' counts and shares take in part of that weight.", "The d shell of Y is wide enough to take in part of the neighbours' states, so its weight in the filled states and at the Fermi level can be too high.", "These states are calculated without spin–orbit coupling, which would split Bi 6p and Ir 5d.", "The remaining notes are on the crystal's structure and ground state.", "r²SCAN+rVV10 can give a metal moments that are too large, or that the real one lacks, and can choose the wrong order."], "values": {"filled_shells": {"Y 4d": {"electrons_per_atom": 2.0, "centre_eV": -1.91, "lower_mark_eV": -4.7, "upper_mark_eV": -0.3}, "Ir 5d": {"electrons_per_atom": 8.0, "centre_eV": -2.72, "lower_mark_eV": -3.3, "upper_mark_eV": -2.1}, "Bi 6s": {"electrons_per_atom": 1.6, "centre_eV": -11.44, "lower_mark_eV": -11.7, "upper_mark_eV": -10.3}, "Bi 6p": {"electrons_per_atom": 3.8, "centre_eV": -3.08, "lower_mark_eV": -4.3, "upper_mark_eV": -1.4}}, "states_at_the_fermi_level_per_eV_per_atom": 0.46, "mean_states_per_eV_per_atom_in_ranges_from_the_fermi_level": {"−1.5 to 0 eV": 0.67, "−0.3 to 0 eV": 0.45, "0 to 0.3 eV": 0.71, "0 to 1.5 eV": 0.86}, "shares_at_the_fermi_level_percent": {"Y 4d": 79, "Ir 5d": 5, "Bi 6p": 3, "the rest": 13}, "states_at_the_fermi_level_per_eV_per_atom_of_its_element": {"Y 4d": 0.54, "Ir 5d": 0.19, "Bi 6s": 0.009, "Bi 6p": 0.071}}, "structure": {"cell": {"a": 8.343, "c": 4.17}, "sites": [["Y", "3f", 0.3947, 0, 0], ["Y", "3g", 0.7623, 0, 0.5], ["Ir", "1a", 0, 0, 0], ["Bi", "2d", "1/3", "2/3", 0.5]], "relaxed_in": "r²SCAN+rVV10", "starting_structure": "a calculated one from the Alexandria database"}, "ground_state": {"method": "r²SCAN+rVV10", "program": "our DFT code", "energy_above_hull_meV_per_atom": 18, "magnetic_order": "ferromagnetic"}, "notes_on_the_results": {"notes": ["Within 1.5 eV of the Fermi level the density of states, per eV and atom and averaged over about 0.1 eV, is highest (1.16) at +0.40 eV. Within 1.5 eV of the Fermi level it is lowest (0.43) at the lower end of that range."]}, "run_times": {"this_property": ["Our DFT code, r²SCAN+rVV10 single point with density of states (9 atoms, 225 k-points, 1,296-point k-mesh for the density of states, spin-polarised): 84 s on 16 vCPUs (AMD EPYC)."]}}